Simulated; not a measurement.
{"formula": "NaPuWO4(SO4)", "space_group": "I-4", "property": "refractive index and optical absorption", "method": {"name": "r²SCAN by independent particles, moved to HSE06's gap, without excitons, local fields, phonons or spin–orbit coupling", "program": "dft", "known_error": "We have no test on magnets, and in our tests on 54 other crystals with direct gaps over 1.2 eV, it missed the refractive index measured below the gap by 3% on average."}, "notes": ["Spin–orbit coupling, which is left out, splits a partly filled f shell, and may change the gap and this spectrum markedly.", "The onsets share the error of HSE06's gap. We have no test on such magnets, and in our tests on four magnetic dioxides of actinides HSE06 missed the measured gap by 0.3 eV on average.", "The remaining notes are on the crystal's structure and ground state.", "A partly filled 5f shell has several states in r²SCAN, and a calculation can end in one that is up to 0.1 eV per atom above the lowest, with another gap and another ranking of the magnetic orders.", "r²SCAN puts the filled 5f levels of plutonium too high and the empty ones too low, so the real gap may be much wider than r²SCAN's, as it was by 1.5 to 2 eV in our tests of three dioxides.", "r²SCAN can choose the wrong magnetic order, or give one to a crystal that really has none."], "caution": "Some of these results are doubtful; see the notes after them.", "values": {"refractive_index_at_long_wavelengths": 1.83, "electronic_permittivity": 3.34, "refractive_index_at_589_nm": 1.85, "refractive_index_at_589_nm_by_polarisation": {"across c": 1.85, "along c": 1.87}, "birefringence_at_long_wavelengths": 0.025, "birefringence_at_589_nm": 0.03, "abbe_number": 42, "onset_of_direct_absorption_at_1_per_μm_eV": 3.28, "onset_above_band_gap_eV": 0.13, "onset_of_direct_absorption_at_10_per_μm_eV": 5.69, "direct_absorption_at_589_nm_per_μm": 0, "efficiency_of_an_ideal_solar_cell_0.5_μm_thick_by_direct_absorption_percent": 1.5}, "structure": {"cell": {"a": 5.138, "c": 11.662}, "sites": [["Na", "2a", 0, 0, 0], ["Pu", "2c", 0, 0.5, 0.25], ["W", "2b", 0, 0, 0.5], ["S", "2d", 0, 0.5, 0.75], ["O", "8g", 0.1271, 0.2608, 0.4162], ["O", "8g", 0.1313, 0.7005, 0.8216]], "relaxed_in": "r²SCAN", "starting_structure": "a calculated one from the Open Quantum Materials Database"}, "ground_state": {"method": "r²SCAN", "program": "dft", "energy_above_hull_meV_per_atom": 17, "magnetic_order": "ferromagnetic", "kind_of_order_is_decided_in_this_method": false}, "notes_on_the_results": {"notes": ["Every transition is moved up by 2.54 eV, which makes the least direct gap 3.15 eV, as in HSE06. That is also its band gap.", "The transition across r²SCAN's least direct gap, at Γ, is forbidden or nearly so: its Kane energy 2|p|²/m is under 0.01 eV. No transition at that point up to 3.0 eV higher has a mean Kane energy of 1 eV.", "The polarisations' onsets lie close together: their spread, from where one reaches 1 per μm to where all do, is 0.08 eV.", "Up to 10 eV, the mean ε₂, smoothed by 0.1 eV, has peaks of 0.16 at 3.4 eV, 0.29 at 4.8 eV, 0.96 at 6.1 eV and 3.6 at 8.8 eV.", "Sunlight (AM1.5G) offers 1.2 mA/cm² above the band gap of 3.15 eV, of which a film 500 nm thick on a mirror, with no reflection at its front, absorbs 0.6. With only the radiative loss of a perfect absorber with that gap, a film's efficiency would be 1.5%. That is as uncertain as the absorption near the edge.", "The shift exceeds the gap that it corrects, so the strength of the absorption near the edge is uncertain. Where that absorption is strong, the index is uncertain too, even at long wavelengths. In a magnet one shift for all transitions is crude, and those within an ion's own shell, which colour many such crystals, are missing. Its magnetic order, with its orbitals, has less symmetry than the given structure, and so adds to any difference between polarisations. Domains, or warmth, would average that part out. With Pu, spin–orbit coupling could lower the edge by anything from almost nothing to about 1.2 eV, and no value from this spectrum is corrected for that. If p, d or f levels of Pu and W form a band edge, spin–orbit coupling mixes them, which can brighten a weak or forbidden transition, though not one that parity forbids. r²SCAN misplaces the f levels of Pu, so the transitions from or to them are unreliable.", "The order of its spins splits polarisations that the given structure makes alike, so the spread of the onsets is unsure, and the birefringence may owe something to that order.", "The remaining notes are on the crystal's structure and ground state.", "The ground state's moments on plutonium are the spins alone, without the orbital moments that spin–orbit coupling brings. The real moments on plutonium, and their order, may be quite different, or they may vanish.", "The magnetic order is undecided, since the lowest states are too close to rank with confidence.", "The gap depends on the order: in r²SCAN and on the same k-points, another state, with opposed spins and no net moment, has a gap that is 0.11 eV wider.", "A distortion to a lower symmetry strains the crystal by up to 0.5% and shifts atoms by up to 0.02 Å, which is averaged out in the structure that is given."]}, "run_times": {"this_property": ["HSE06 single point with band energies, 2 runs (12 atoms, 45 k-points, bands at 7 k-points, spin-polarised): 7.2 to 8.3 min each on 16 vCPUs (Intel Xeon).", "PBEsol+U single point, 2 runs (12 atoms, 16 k-points, spin-polarised): 11 s to 1.8 min each on 4 vCPUs (Intel Xeon).", "PBEsol+U search for the lowest filling of the orbitals (12 atoms, 16 k-points, spin-polarised, light settings): 4.0 min on 4 vCPUs (Intel Xeon).", "r²SCAN single point with independent-particle optics, 2 runs (12 atoms, 256 k-points, spin-polarised): 2.1 min (1 k-point for the optics, 33 empty bands) and 6.2 min (52 empty bands, k·p interpolation between the k-points) on 16 vCPUs (Intel Xeon).", "Together these used 6.7 vCPU-hours."]}}